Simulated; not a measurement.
{"step": "Al(CH3CH(CH2)CH3)(acac)* → Al(acac)* + CH3CH(CH2)CH3*", "abbreviations": {"CH3CH(CH2)CH3": "isobutyl, C4H9", "acac": "acetylacetonate, C5H7O2"}, "face": "NiAl(100)", "about": "Part of a network of reactions for the thermal atomic layer deposition of NiAl on itself. The slab was cut from the crystal at rev-vdW-DF2's lattice (a = 2.881 Å), and is 8.6 Å thick, with its lowest 57% of atoms held and Al outermost. In rev-vdW-DF2 its surface energy is 26% above that of the lowest face that was tried, (110), at chemical potentials midway between those of the film's equilibria with its two neighbouring solids. In rev-vdW-DF2's tests of this slab with Cl, CO and an adatom, a finer k-mesh than the energies' moved an energy of adsorption by up to 0.02 eV (1.4%), a wider cell (where the site was the same) by 0.007 eV (0.4%), and more held layers by 0.03 eV (1.9%), where the percentages are of those energies' mean size.", "method": "Plane-wave PAW DFT in our DFT code. rev-vdW-DF2 made the structures and vibrations, from starts that learned potentials proposed, and r²SCAN+rVV10, optB88-vdW and RPBE are single points on those structures. optB88-vdW is close kin to rev-vdW-DF2, so their agreement shows little, and RPBE has no dispersion, so it binds large fragments too weakly. A star marks what is adsorbed. Each fragment is alone in its cell on a clean face, where a film that grows is crowded and rough. Energies are electronic, with no zero-point energy unless they say so. The slab is Al72Ni54, with its lowest 72 atoms held, in a cell of 1.49 nm² by 30 Å, with a dipole correction. Its k-mesh is 2×2 shifted for structures and 3×3 shifted for energies, which are extrapolated from a Gaussian smearing of 0.2 eV. Each energy had a search for lower electronic states. rev-vdW-DF2's also tested for a magnet, and the other methods have spin only where it found one. Wavenumbers are with the slab held still, so by the reduced mass the stretch of a bond to one of its atoms is too low, by up to about half where that atom is much the lighter. Reactants and products are each at their lowest found, and apart, from runs that aren't among those timed here. Atoms count as bonded within 1.22 times the sum of their covalent radii plus 0.1 Å, and hollows of different stacking aren't told apart.", "search": "The learned potential PET-MAD began 18 scans and 40 guesses with the bonds half made, and refined the lowest, which it also tried at 24 other places. Another learned potential climbed from 32 copies of the lowest tops. DFT tried 2 of the lowest paths, and a lower one may exist. Moves between sites and conformers are taken to be faster than the step. One calculator jumped between all these structures, which is the likely cause of any warning on its trajectory's energy.", "known_errors": ["Against 15 barriers of small molecules on Ru, Rh, Ir and NiAl, derived from measurements (three are those of functionals that match molecular beams, one of them RPBE), the mean absolute error was 0.41 eV (46% of the mean size) in rev-vdW-DF2, 0.50 (55%) in r²SCAN+rVV10, 0.35 (39%) in optB88-vdW and 0.16 (18%) in RPBE. On average rev-vdW-DF2 put the 7 from the gas 0.56 eV (77%) too low, the 5 splittings on the surface 0.29 eV (31%) too low and the 3 recombinations 0.28 eV (22%) too high. In rev-vdW-DF2, 29 differences between them of over 0.2 eV (0.87 on average) were 58% off, and 86% had the right sign. So rev-vdW-DF2 missed our pass mark (0.2 eV and 25%, with differences under 50% off and 85% right in sign). RPBE met it. Trends between faces are barely tested. No measured case had a halogen, a precursor or a large ligand, or was on Mo or a silicide.", "In all 26 whole reactions that were checked against tabulated enthalpies (of metal halides, carbonyls and RuO₄), all four methods put the way from the gaseous precursor to the film too far uphill, by a mean 1.6 to 1.9 eV a molecule (47% to 57% of the mean size). Their spread doesn't show this error, and how it's shared among the steps is unknown.", "A random 162 steps were searched again on PET-MAD alone, about three times as hard and from another seed. In rev-vdW-DF2 its top was over 0.1 eV lower (about 14% of a typical barrier) in 24, and that much higher in 11. Only 10 of the lower ones were converged saddles that lead to the products, and those were at most 0.5 eV lower.", "As a test of the program alone, VASP made r²SCAN+rVV10 single points on the same structures for 1099 steps of smaller fragments without spin. Its barriers differed from our DFT code's by a mean 0.004 eV (0.6% of their mean size), and by at most 0.03."], "outcome": "The top is a saddle that was converged on DFT's forces, with a negative curvature along its mode. DFT relaxations from its two sides gave the structures before and after it. Those could stop at 0.05 eV/Å, so either may be a shelf and no true minimum.", "top_above_the_reactants_eV": {"r²SCAN+rVV10": 1.5, "optB88-vdW": 1.49, "RPBE": 1.72}, "reaction_energy_eV": {"rev-vdW-DF2": 0.4, "r²SCAN+rVV10": 0.57, "optB88-vdW": 0.52, "RPBE": 0.55, "range": "0.17 eV, 33% of their mean size (0.17 eV without RPBE)", "signs": "agree"}, "rates": {"about": "By transition-state theory, at kT/h over the highest in free energy of the top and the two sides, with no tunnelling, diffusion or count of equivalent paths. Where two fragments meet, a constant is per site, and is to be multiplied by both coverages. The adsorbate's atoms vibrate harmonically on a rigid slab, with imaginary modes and those under 50 cm⁻¹ raised to that, which understates the entropy of what is loosely bound.", "°C": [200, 300, 400], "forward": {"rev-vdW-DF2_zero_point_change_to_the_top_eV": -0.02, "rev-vdW-DF2_prefactor_over_the_top_at_300_°C_per_s": "4.0e+12", "log10_rate_constant_per_s": {"rev-vdW-DF2": [-2.0, 0.6, 2.4], "r²SCAN+rVV10": [-3.2, -0.4, 1.5], "optB88-vdW": [-3.2, -0.4, 1.6], "RPBE": [-5.6, -2.4, -0.2], "range": [3.6, 3.0, 2.6], "range_without_RPBE": [1.2, 1.0, 0.9]}}, "backward": {"rev-vdW-DF2_zero_point_change_to_the_top_eV": 0.01, "rev-vdW-DF2_prefactor_over_the_top_at_300_°C_per_s": "8.0e+11", "log10_rate_constant_per_s": {"rev-vdW-DF2": [1.4, 3.2, 4.5], "r²SCAN+rVV10": [1.9, 3.6, 4.9], "optB88-vdW": [1.5, 3.3, 4.6], "RPBE": [-0.7, 1.5, 3.1], "range": [2.6, 2.1, 1.8], "range_without_RPBE": [0.5, 0.4, 0.4]}}}, "in_rev-vdW-DF2": {"apart": {"Al(CH3CH(CH2)CH3)(acac)*": "C to 1 Al (×2); O to 1 Al (×2)", "Al(acac)*": "Al to 4 Al; C to 1 Al; O to 1 Al (×2)", "CH3CH(CH2)CH3*": "C to 1 Al"}, "along_the_path": {"before": {"eV_against_the_top_on_the_structures_mesh": -1.24, "parting_Al1–C2_Å": 1.98, "bonded": "Al to 3 Al; O to 1 Al (×2); C to 1 Al"}, "top": {"eV_against_the_top_on_the_structures_mesh": 0.0, "parting_Al1–C2_Å": 2.87, "bonded": "Al to 4 Al and 1 Ni; C to 1 Al (×2); O to 1 Al (×2)"}, "after": {"eV_against_the_top_on_the_structures_mesh": -0.27, "parting_Al1–C2_Å": 3.3, "bonded": "Al to 3 Al; C to 1 Al (×2); O to 1 Al (×2)"}}, "at_the_top": {"bonds_to_the_slab_Å": {"Al1–Al(s)": [2.64, 2.67, 2.76, 2.92], "Al1–Ni(s)": [2.79], "C2–Al(s)": [2.1], "O20–Al(s)": [1.9], "C23–Al(s)": [2.19], "O28–Al(s)": [1.85]}, "own_bonds_Å": {"C2–C5": 1.54, "C5–C7": 1.52, "C5–C11": 1.53, "C15–C19": 1.49, "Al1–O20": 1.88, "C19–O20": 1.4, "C19–C21": 1.37, "C21–C23": 1.46, "C23–C24": 1.52, "Al1–O28": 1.91, "C23–O28": 1.5}, "bader_charge_e": -2.26, "bader_charges_e": {"Al1": 1.17, "C2": -0.66, "C5": 0.09, "C7": 0.01, "C11": 0.02, "C15": 0.03, "C19": 0.33, "O20": -1.47, "C21": -0.09, "C23": -0.11, "C24": 0.03, "O28": -1.42}, "work_function_eV": {"clean": 4.24, "with_it": 3.57}, "d_band_centre_of_the_bonded_atoms_when_clean_eV": -1.97, "largest_move_of_a_slab_atom_Å": 0.33, "wavenumbers_cm-1": "65i 49 68 80 88 111 137 143 147 191 201 212 242 245 265 272 273 285 296 320 331 353 368 381 405 459 482 491 514 551 561 673 708 786 820 858 889 927 943 947 989 1001 1003 1015 1027 1042 1144 1153 1168 1179 1183 1279 1292 1315 1335 1343 1349 1356 1362 1397 1404 1414 1420 1427 1431 1437 1441 1559 2724 2810 2844 2862 2892 2904 2918 2943 2946 2970 2980 2991 2997 3000 3037 3056", "structure_Å": "Al1 0.00 0.00 1.69; C2 0.15 -2.78 2.37; H3 1.06 -3.41 2.36; H4 0.54 -1.85 2.83; C5 -0.83 -3.38 3.41; H6 -0.26 -3.41 4.36; C7 -1.24 -4.82 3.12; H8 -0.37 -5.45 2.87; H9 -1.76 -5.26 3.98; H10 -1.95 -4.87 2.27; C11 -2.06 -2.51 3.66; H12 -2.69 -2.95 4.45; H13 -1.79 -1.50 3.97; H14 -2.67 -2.43 2.74; C15 -0.36 3.85 3.06; H16 0.37 4.41 2.45; H17 0.20 3.43 3.92; H18 -1.13 4.54 3.43; C19 -0.97 2.73 2.28; O20 -0.01 1.88 1.72; C21 -2.28 2.35 2.40; H22 -2.93 3.05 2.92; C23 -2.92 1.10 1.97; C24 -3.91 0.58 3.00; H25 -4.70 1.34 3.19; H26 -4.41 -0.33 2.63; H27 -3.42 0.35 3.96; O28 -1.91 0.02 1.72; Ni(s) 0.07 -0.40 -1.07; Al(s) -2.08 -0.42 -0.07; Al(s) 0.12 1.86 -0.18; Al(s) 2.19 -0.35 0.20; Al(s) -0.02 -2.56 0.28; Al(s) -3.91 1.59 0.08"}}, "notes": ["Whatever has over nine atoms other than H is in a wider cell than the rest. Each energy is taken against its own cell's clean slab."], "run_times": ["a search for a fragment's poses with the learned potential PET-MAD (154 atoms): 1,925 s on 16 vCPUs (Intel Xeon).", "a search for a step's saddles with the learned potential PET-MAD (154 atoms): 3,070 s on 16 vCPUs (AMD EPYC).", "rev-vdW-DF2 search for a saddle and its ends in our DFT code, with the learned potential PET-MAD choosing the steps, 2 runs (154 atoms): 791 to 2,211 s each on 16 vCPUs (AMD EPYC, Intel Xeon).", "rev-vdW-DF2 relaxation of a slab in our DFT code (126 atoms): 69 s on 16 vCPUs (Intel Xeon).", "rev-vdW-DF2 single point on a slab in our DFT code, with a search for lower electronic states, 2 runs (126 atoms): 56 to 1,028 s each on 16 vCPUs (Intel Xeon).", "r²SCAN+rVV10 single point on a slab in our DFT code, with a search for lower electronic states, 2 runs (126 to 154 atoms): 351 to 356 s each on 16 vCPUs (AMD EPYC).", "optB88-vdW single point on a slab in our DFT code, with a search for lower electronic states, 2 runs (126 to 154 atoms): 125 to 435 s each on 16 vCPUs (AMD EPYC, Intel Xeon).", "RPBE single point on a slab in our DFT code, with a search for lower electronic states, 2 runs (126 to 154 atoms): 72 to 76 s each on 16 vCPUs (AMD EPYC).", "searches for saddles and their ends with a learned potential, and not DFT (154 atoms): 26 s on one shared H100.", "a run of our DFT code that needed more memory (154 atoms): 912 s on 16 vCPUs (Intel Xeon).", "rev-vdW-DF2 single point on a slab in our DFT code, with a search for lower electronic states (154 atoms): 275 s on 32 vCPUs (AMD EPYC).", "rev-vdW-DF2 force constants of an adsorbate by finite differences in our DFT code, 5 runs (154 atoms): 1,179 to 3,343 s each on 16 vCPUs (AMD EPYC, Intel Xeon)."]}